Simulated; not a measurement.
{"formula": "SrAg2F4", "space_group": "C2/m", "property": "refractive index and optical absorption", "method": {"name": "r²SCAN by independent particles, moved to HSE06's gap, without excitons, local fields, phonons or spin–orbit coupling", "program": "dft", "known_error": "In our tests on 54 crystals with direct gaps over 1.2 eV, it missed the refractive index measured below the gap by 3% on average, while Abbe numbers were about a quarter too high, and absorption near the edge was often only half the measured."}, "notes": ["The onsets share the error of HSE06's gap. In our tests on 80 compounds of Cu or Ag, HSE06 missed the measured gap by 0.35 eV on average, and was usually too narrow.", "The remaining notes are on the crystal's structure and ground state.", "r²SCAN puts Cu's and Ag's filled d levels too high, so such a compound's gap is typically 1 to 2 eV too narrow, and can close."], "caution": "The crystal's structure or ground state is in some doubt; see the notes after the results.", "values": {"refractive_index_at_long_wavelengths": 1.59, "electronic_permittivity": 2.52, "refractive_index_at_589_nm": 1.61, "refractive_index_at_589_nm_by_polarisation": {"along c": 1.58, "along b": 1.6, "perpendicular to the bc plane": 1.65}, "birefringence_at_long_wavelengths": 0.058, "birefringence_at_589_nm": 0.069, "abbe_number": 32, "onset_of_direct_absorption_at_1_per_μm_eV": 3.6, "onset_above_band_gap_eV": 0.51, "onset_of_direct_absorption_at_10_per_μm_eV": 5.71, "direct_absorption_at_589_nm_per_μm": 0, "efficiency_of_an_ideal_solar_cell_0.5_μm_thick_by_direct_absorption_percent": 0.8}, "structure": {"cell": {"a": 10.454, "b": 3.83, "c": 6.611, "beta": 107.09}, "sites": [["Ag", "4i", 0.362, 0, 0.4155], ["Sr", "2a", 0, 0, 0], ["F", "4i", 0.1254, 0, 0.3717], ["F", "4i", 0.3874, 0, 0.0918]], "relaxed_in": "r²SCAN", "starting_structure": "a calculated one from the Alexandria database"}, "ground_state": {"method": "r²SCAN", "program": "dft", "energy_above_hull_meV_per_atom": 126, "magnetic_order": "none"}, "notes_on_the_results": {"notes": ["Every transition is moved up by 1.40 eV, which makes the least direct gap 3.43 eV, as in HSE06. The band gap in HSE06 is 3.09 eV, and without phonons nothing is absorbed between the two.", "The transition across r²SCAN's least direct gap, at Γ, is weak: its Kane energy 2|p|²/m is 0.02 eV, as a mean over polarisations. No transition at that point up to 3.0 eV higher has a mean Kane energy of 1 eV.", "Some polarisation reaches 1 per μm at 3.48 eV, and at 3.95 eV all of them do, a spread of 0.47 eV. The first polarisation lies along b and the last at 10° from a, 90° apart.", "Up to 10 eV, the mean ε₂, smoothed by 0.1 eV, has peaks of 0.70 at 6.1 eV and 1.7 at 9.1 eV.", "Sunlight (AM1.5G) offers 1.4 mA/cm² above the band gap of 3.09 eV, of which a film 500 nm thick on a mirror, with no reflection at its front, absorbs 0.3 by direct transitions. With only the radiative loss of a perfect absorber with that gap, a film's efficiency would be 0.8%. With so indirect a gap a real film also absorbs with a phonon's help, as silicon does, and could be far more efficient.", "The remaining notes are on the crystal's structure and ground state.", "Started from a learned potential's guess instead, DFT relaxes the crystal into another form, with space group P-3m1 and 15.88 Å³ per atom, which is 49 meV per atom lower, and which the energy above the hull doesn't count."]}, "run_times": {"this_property": ["HSE06 single point with band energies (7 atoms, 72 k-points, bands at 4 k-points): 12 s on 16 vCPUs (AMD EPYC).", "r²SCAN single point with independent-particle optics (7 atoms, 120 k-points, 60-point k-mesh for the optics, 69 bands, k·p interpolation between the k-points): 27 s on 4 vCPUs (AMD EPYC).", "r²SCAN single point with independent-particle optics (7 atoms, 120 k-points, 1 k-point for the optics, 17 empty bands): 10 s on 4 vCPUs (AMD EPYC).", "Together these used 5.7 vCPU-minutes."]}}